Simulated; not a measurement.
{"formula": "NiPtO4", "space_group": "Cmmm", "property": "magnetic ground state among collinear orders", "method": {"name": "r²SCAN+U (U = 2.4 eV on Ni)", "program": "dft", "known_error": "On oxides and halides with a U in our tests, it told rightly whether a magnet has a net moment or is an antiferromagnet in 158 of 184, missed measured ordered moments by 0.3 μB on average, and gave an order to 10 of 11 that really have none. Its competing phases and elements may have used one too. Put on one zero, their energies agreed within 0.13 meV per atom in nine of ten, but about one magnetic run in fifty ended in another state."}, "notes": ["The moments are spins alone, and a site's is that within a sphere whose radius is about 0.4 of its atom's shortest bond.", "A label such as O1 counts that element's sites, in the structure's order.", "The values with spin–orbit coupling rest on a further run, with no atom moved and the spins started along c. All the others leave it out.", "The magnetic orders were compared without spin–orbit coupling, which is strong on Pt, and can change which is lowest."], "caution": "Some of these results are doubtful; see the notes after them.", "structure": {"cell": {"a": 6.256, "b": 6.513, "c": 3.072}, "sites": [["Ni", "2a", 0, 0, 0], ["Pt", "2c", 0.5, 0, 0.5], ["O", "4h", 0.1961, 0, 0.5], ["O", "4i", 0, 0.3091, 0]], "relaxed_in": "r²SCAN+U (U = 2.4 eV on Ni)", "starting_structure": "a calculated one from the Open Quantum Materials Database"}, "values": {"magnetic_order": "antiferromagnetic", "kind_of_order_is_decided_in_this_method": true, "net_moment_μB_per_formula_unit": 0.0, "site_moments_μB": {"Ni": [1.42, -1.42], "Pt": [0.43, -0.43], "O1": [0.29, -0.29], "O2": [0.12, -0.12]}, "with_spin_orbit": {"sizes_of_spin_moments_μB": {"Ni": 1.43, "Pt": 0.41, "O": {"from": 0.11, "to": 0.28}}}, "without_it_on_the_same_k_points": {"sizes_of_spin_moments_μB": {"Ni": 1.42, "Pt": 0.43, "O": {"from": 0.12, "to": 0.29}}}, "list_of_orders": [{"order": "parallel spins (0.3 μB on Pt)", "energy_meV_per_magnetic_atom": 0}, {"order": "the ground state's order (spins opposed in none of the Ni–Ni pairs at 3.06 Å, all at 4.53 Å and none at 6.55 Å)", "energy_meV_per_magnetic_atom": 1.4}, {"order": "spins opposed in none of the Ni–Ni pairs at 3.06 Å, half at 4.53 Å and none at 6.55 Å", "energy_meV_per_magnetic_atom": 4.6}, {"order": "spins opposed in none of the Ni–Ni pairs at 3.06 Å, half at 4.53 Å and all at 6.55 Å", "energy_meV_per_magnetic_atom": 15.6}, {"order": "spins opposed in all of the Ni–Ni pairs at 3.06 Å, all at 4.53 Å and none at 6.55 Å (0.3 μB on Pt)", "energy_meV_per_magnetic_atom": 149}]}, "ground_state": {"method": "r²SCAN+U", "program": "dft", "energy_above_hull_meV_per_atom": 40}, "notes_on_the_results": {"notes": ["By their coarse meshes of k-points, the list's energies can be several meV off.", "Spins are parallel out to 3.07 Å, and opposed in all of the Ni–Ni pairs at 4.52 Å and in all at 5.46 Å. The spins form alternating (010) layers, 3.3 Å apart.", "This is the lowest state found from 12 collinear starts. The list's distances and energies, per Ni, are from rougher runs with fewer k-points, on the structure relaxed from parallel spins. With the two compared states relaxed and with the full k-points, this state lies 7.1 meV per Ni below parallel spins. The list leaves out further states, from +13.9 up.", "The electrons with a U may settle in several states, and this is the lowest that a search found in this cell.", "The crystal comes out as a metal with its U, which suits insulators: a U favours moments, and an order of charges or orbitals that would open a gap can be missed."]}}